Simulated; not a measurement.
{"title": "Infrared bands before and after a step. First ligand exchange, on α-cristobalite SiO₂(101) with 4.9 single silanols per nm²: Si(nPr)(OMe)₃ binds at O–H and loses OMe as MeOH", "sort": "first ligand exchange", "process": "Steps of this sort occur in an inhibitor's adsorption for area-selective deposition. These molecules and this surface are one of many combinations that were calculated for comparison, and need not be a working process.", "equation": "O–H* + Si(nPr)(OMe)₃ → O–Si(nPr)(OMe)₂* + MeOH", "notation": "A star marks what is bound to the surface. nPr is propyl and OMe is methoxo.", "surface": "α-cristobalite SiO₂(101) with 4.9 single silanols per nm²", "molecules": ["Si(nPr)(OMe)₃, trimethoxy(propyl)silane", "MeOH, methanol"], "series": [{"series": "on several surfaces: Si(nPr)(OMe)₃ binds at X–H and loses OMe as MeOH", "what_changes": "the surface", "here": "α-cristobalite SiO₂(101) with 4.9 single silanols per nm²"}, {"series": "on α-cristobalite SiO₂(101) with 4.9 single silanols per nm²: Si(nPr)L₃ binds at O–H and loses L as HL", "what_changes": "the ligand L", "here": "OMe"}, {"series": "on α-cristobalite SiO₂(101) with 4.9 single silanols per nm²: a precursor of Si binds at O–H and loses OMe as MeOH", "what_changes": "the rest of the precursor", "here": "Si(nPr)(OMe)₃"}, {"series": "on α-cristobalite SiO₂(101) with 4.9 single silanols per nm²: Si(nPr)(OMe)₃ binds at O–H and loses L as HL", "what_changes": "which ligand L reacts", "here": "OMe"}], "method": {"structures": "The slab was cut from the bulk crystal, with two sheets of tetrahedra. Its lowest layers are held at the bulk's places, and their cut bonds are capped with H. Its top was annealed with the learned potential PET-MAD-S 1.6, and r²SCAN+rVV10 then chose among several forms. The cell has r²SCAN+rVV10's own lattice constants. A learned potential (or in a few steps a rule) proposed the step's product, and r²SCAN+rVV10 in our DFT code relaxed it and the surface before the step. Lower forms may exist. The periodic cell is 12.86 by 12.86 Å at 99°, with about 10 Å of vacuum along z. For this record each method relaxed all but the 40 held atoms again, in that same cell, by our quasi-Newton optimiser on VASP's forces, to 0.015 eV/Å unless a doubt says otherwise.", "dft": "Plane-wave PAW DFT in VASP 6.6.1, with a cutoff of 520 eV, the Γ point alone, Gaussian smearing of 0.01 eV, a dipole correction, and no spin unless a note says so. A value is r²SCAN+rVV10's unless it names another method.", "vibrations": "Each method's force constants are from central differences of its forces, at ±0.03 Å, or ±0.015 Å for an H on C, N, O, F or another H. Only the atoms whose positions are listed move: the added and the reacting groups, some other groups whose bond to H the step stretches, shortens or turns, and some of the atoms that hold them. The others are held in place, and atoms that a translation of the slab relates share their constants.", "bands": "A band gathers nearby modes with one assignment, and gives their summed intensity and their mean wavenumber, weighted by the intensities of r²SCAN+rVV10's modes. Another method's modes, and those with every moving H replaced by D, are matched by overlap, and left out where that is poor. Modes under 300 cm⁻¹ aren't given, nor the slab's own, nor most that are dark because like groups move out of phase. A band's coupling is the kinetic energy that the held neighbours would have as free masses, as a share of its own. It's stated from 4%, where the band is less sure, and the band is left out from 8%, or from 30% for a ligand's own motion. Some that are given still lie among the slab's own phonons, and would mix with them.", "assignments": "Our code makes the assignments, by each bond's share of the potential energy and the bends' kinetic energies. Shares are rough for bends, and for bonds in a ring or a bridge, so a name with a share under half is unsure too. “On” lists a group's bonded neighbours, and a dash says nothing of a bond's order. Symmetric and antisymmetric compare a bridge's bonds to like atoms, and otherwise the like bonds of the atom that is named first. A skeletal bend changes the directions of the named atom's bonds to heavy atoms. Its share is scaled down above 1100 cm⁻¹, where such motion is mostly recoil. A group is called hydrogen-bonded if its H points towards a C, N, O or F within 2.2 Å, and weakly so within 2.6 Å. Those limits are 2.3 and 2.9 Å for a heavier chalcogen or halogen, and 1.8 and 2.05 Å for a hydride. A force constant is the Cartesian one between the bond's two atoms, along the bond, and not a valence one.", "intensities": "An intensity is the usual double-harmonic one, per mole of cells, for only the named directions of the field. The normal one is from the slope of the whole cell's dipole, so it includes the slab's screening, and is that for a field in the vacuum. That slope is found from the forces in fields of ±0.1 V/Å in PBEsol, and otherwise from the displacements. The in-plane one sums both directions, from PBEsol's Born charges by perturbation theory, with no dipole correction. These are rough on so few k-points, and what their sum misses zero by is taken off the slab's own heavy atoms. ", "anharmonicity": "“With anharmonicity” is an estimate for stretches of H, which takes each bond as a Morse oscillator whose exponent is from DFT's forces at ±0.06 Å, with one exponent for all of a carbon's H. It's rough for hydrogen-bonded groups."}, "known_errors": ["Against 27 measured bands of groups on oxides and nitrides, mostly as powders or films, r²SCAN+rVV10's wavenumbers (with anharmonicity for stretches of H, and otherwise harmonic) are a median 1.5% off, or 27 cm⁻¹, with 11 too high. 25 are within 6%, and the worst is 9% off. Of 24 differences of 20 cm⁻¹ or more between like bands, 19 have the right sign, and their median error is 60%. 2 more measured bands couldn't be matched with a calculated one. 1 hadn't finished, and couldn't turn the verdict. That missed our marks, which were a median of 2.5%, nine in ten within 6%, four signs in five, and differences to 50%.", "Intensities weren't checked on surfaces. In 21 measured bands of 8 small gases, r²SCAN+rVV10's are a median 18% off, and lie between 0.7 and 1.6 times the measured ones, which are themselves unsure by 10 to 20%.", "The former's intensities of over 10 km/mol changed by a median of under 1% (at most 87%).", "The former's intensities of over 10 km/mol changed by a median 3% (at most 25%).", "Wavenumbers are unscaled, and are for this one structure at rest, with its periodic images moving in phase. Overtones, Fermi resonances, line widths, temperature, other conformers and sites, and coupling to groups that are held are all left out."], "before_the_step": {"moving_atoms": "Si₆H₆O₆", "modes_given": "18 of 54", "bands": [{"assignment": "O–H stretch of weakly hydrogen-bonded OH on Si", "at": "O105 O106 O107", "modes": 3, "harmonic_per_cm": {"r²SCAN+rVV10": 3773, "rev-vdW-DF2": 3622, "PBEsol": 3588}, "with_anharmonicity_per_cm": 3582, "harmonic_with_D_per_cm": 2747, "bond_Å": {"r²SCAN+rVV10": 0.964, "rev-vdW-DF2": 0.976, "PBEsol": 0.979}, "force_constant_eV_per_Å2": 48.9, "hydrogen_bond": "2.55 Å from H to O"}, {"assignment": "O–H stretch of weakly hydrogen-bonded OH on Si", "at": "O97 O98 O100", "modes": 3, "harmonic_per_cm": {"r²SCAN+rVV10": 3696, "rev-vdW-DF2": 3538, "PBEsol": 3491}, "with_anharmonicity_per_cm": 3499, "harmonic_with_D_per_cm": 2692, "bond_Å": {"r²SCAN+rVV10": 0.968, "rev-vdW-DF2": 0.981, "PBEsol": 0.985}, "force_constant_eV_per_Å2": 47.1, "hydrogen_bond": "2.30 Å from H to O"}, {"assignment": "bend of OH on Si", "at": "O97 O98 O100", "share_percent": 60, "mixed_with": "Si–O stretch of OH on Si (22%); motion of the slab's own bonds (18%)", "modes": 3, "harmonic_per_cm": {"r²SCAN+rVV10": 984, "rev-vdW-DF2": 977, "PBEsol": 992}}, {"assignment": "Si–O stretch of OH on Si", "at": "O97 O98 O100 O105 O106 O107", "share_percent": 54, "mixed_with": "bend of OH on Si (26%); motion of the slab's own bonds (19%)", "modes": 9, "harmonic_per_cm": {"r²SCAN+rVV10": 920, "rev-vdW-DF2": 899, "PBEsol": 911}, "range_per_cm": [889, 957], "by_field_per_cm": {"normal": 930, "in_plane": 913}, "harmonic_with_D_per_cm": 873, "bond_Å": {"r²SCAN+rVV10": 1.63, "rev-vdW-DF2": 1.645, "PBEsol": 1.641}, "force_constant_eV_per_Å2": 26.3}], "strongest_left_out_for_their_coupling": ["torsion of OH on Si"], "positions_Å": "Si73 4.94 7.49 11.13; Si74 1.21 10.66 11.13; Si76 -2.52 13.84 11.13; Si81 4.99 12.28 11.49; Si82 1.27 15.45 11.49; Si83 8.72 9.10 11.49; O97 5.18 8.17 12.60; O98 1.45 11.35 12.60; O100 -2.28 14.52 12.60; H101 6.09 8.13 12.93; H102 2.36 11.31 12.93; H104 -1.37 14.48 12.93; O105 4.64 11.54 12.91; O106 0.92 14.72 12.91; O107 8.37 8.37 12.91; H109 5.03 10.68 13.07; H110 1.30 13.85 13.07; H111 8.76 7.50 13.07"}, "after_the_step": {"moving_atoms": "Si₇C₅H₁₈O₈", "modes_given": "60 of 114", "bands": [{"assignment": "O–H stretch of weakly hydrogen-bonded OH on Si", "at": "O97 O107", "modes": 2, "harmonic_per_cm": {"r²SCAN+rVV10": 3726, "rev-vdW-DF2": 3577, "PBEsol": 3555}, "range_per_cm": [3718, 3736], "with_anharmonicity_per_cm": 3531, "harmonic_with_D_per_cm": 2714, "bond_Å": {"r²SCAN+rVV10": 0.967, "rev-vdW-DF2": 0.978, "PBEsol": 0.981}, "force_constant_eV_per_Å2": 47.9, "hydrogen_bond": "2.39 Å from H to O"}, {"assignment": "O–H stretch of hydrogen-bonded OH on Si", "at": "O100", "modes": 1, "harmonic_per_cm": {"r²SCAN+rVV10": 3632, "rev-vdW-DF2": 3460, "PBEsol": 3378}, "with_anharmonicity_per_cm": 3426, "harmonic_with_D_per_cm": 2646, "bond_Å": {"r²SCAN+rVV10": 0.972, "rev-vdW-DF2": 0.985, "PBEsol": 0.991}, "force_constant_eV_per_Å2": 45.6, "hydrogen_bond": "2.18 Å from H to O"}, {"assignment": "O–H stretch of hydrogen-bonded OH on Si", "at": "O105", "modes": 1, "harmonic_per_cm": {"r²SCAN+rVV10": 3547, "rev-vdW-DF2": 3411, "PBEsol": 3327}, "with_anharmonicity_per_cm": 3314, "harmonic_with_D_per_cm": 2587, "bond_Å": {"r²SCAN+rVV10": 0.973, "rev-vdW-DF2": 0.985, "PBEsol": 0.99}, "force_constant_eV_per_Å2": 43.7, "hydrogen_bond": "1.84 Å from H to O"}, {"assignment": "O–H stretch of hydrogen-bonded OH on Si", "at": "O106", "modes": 1, "harmonic_per_cm": {"r²SCAN+rVV10": 3328, "rev-vdW-DF2": 3177, "PBEsol": 3063}, "with_anharmonicity_per_cm": 3061, "harmonic_with_D_per_cm": 2430, "bond_Å": {"r²SCAN+rVV10": 0.984, "rev-vdW-DF2": 0.998, "PBEsol": 1.006}, "force_constant_eV_per_Å2": 38.8, "hydrogen_bond": "1.70 Å from H to O"}, {"assignment": "antisymmetric C–H stretch of CH₃ on O", "at": "C129 C134", "modes": 4, "harmonic_per_cm": {"r²SCAN+rVV10": 3107, "rev-vdW-DF2": 3022, "PBEsol": 3034}, "range_per_cm": [3090, 3138], "by_field_per_cm": {"normal": 3098, "in_plane": 3111}, "with_anharmonicity_per_cm": 2977, "harmonic_with_D_per_cm": 2305, "normal_intensity_km_per_mol": {"r²SCAN+rVV10": 18, "rev-vdW-DF2": 17, "PBEsol": 8.6}, "in_plane_intensity_km_per_mol": {"PBEsol": 49}, "bond_Å": {"r²SCAN+rVV10": 1.091, "rev-vdW-DF2": 1.1, "PBEsol": 1.102}, "force_constant_eV_per_Å2": 30.4}, {"assignment": "antisymmetric C–H stretch of CH₃ on C", "at": "C114", "modes": 2, "harmonic_per_cm": {"r²SCAN+rVV10": 3088, "rev-vdW-DF2": 3004, "PBEsol": 3021}, "range_per_cm": [3080, 3098], "by_field_per_cm": {"normal": 3082, "in_plane": 3094}, "with_anharmonicity_per_cm": 2962, "harmonic_with_D_per_cm": 2286, "normal_intensity_km_per_mol": {"r²SCAN+rVV10": 23, "rev-vdW-DF2": 19, "PBEsol": 18}, "in_plane_intensity_km_per_mol": {"PBEsol": 28}, "bond_Å": {"r²SCAN+rVV10": 1.094, "rev-vdW-DF2": 1.103, "PBEsol": 1.104}, "force_constant_eV_per_Å2": 29.6}, {"assignment": "antisymmetric C–H stretch of CH₂ on two C", "at": "C115", "share_percent": 62, "mixed_with": "antisymmetric C–H stretch of CH₃ on C (22%); antisymmetric C–H stretch of CH₂ on C and Si (16%)", "modes": 1, "harmonic_per_cm": {"r²SCAN+rVV10": 3053, "rev-vdW-DF2": 2971, "PBEsol": 2987}, "with_anharmonicity_per_cm": 2925, "harmonic_with_D_per_cm": 2261, "normal_intensity_km_per_mol": {"r²SCAN+rVV10": 2.2, "rev-vdW-DF2": 1.3, "PBEsol": 0.6}, "in_plane_intensity_km_per_mol": {"PBEsol": 4.9}, "bond_Å": {"r²SCAN+rVV10": 1.095, "rev-vdW-DF2": 1.104, "PBEsol": 1.105}, "force_constant_eV_per_Å2": 29.2}, {"assignment": "antisymmetric C–H stretch of CH₂ on C and Si", "at": "C116", "share_percent": 78, "mixed_with": "antisymmetric C–H stretch of CH₂ on two C (20%)", "modes": 1, "harmonic_per_cm": {"r²SCAN+rVV10": 3038, "rev-vdW-DF2": 2954, "PBEsol": 2977}, "with_anharmonicity_per_cm": 2909, "harmonic_with_D_per_cm": 2247, "normal_intensity_km_per_mol": {"r²SCAN+rVV10": 0.0, "rev-vdW-DF2": 0.0, "PBEsol": 0.0}, "in_plane_intensity_km_per_mol": {"PBEsol": 12}, "bond_Å": {"r²SCAN+rVV10": 1.098, "rev-vdW-DF2": 1.107, "PBEsol": 1.108}, "force_constant_eV_per_Å2": 28.9}, {"assignment": "symmetric C–H stretch of CH₂ on two C", "at": "C115", "modes": 1, "harmonic_per_cm": {"r²SCAN+rVV10": 3020, "rev-vdW-DF2": 2936, "PBEsol": 2951}, "with_anharmonicity_per_cm": 2892, "harmonic_with_D_per_cm": 2198, "normal_intensity_km_per_mol": {"r²SCAN+rVV10": 1.5, "rev-vdW-DF2": 8.4, "PBEsol": 2.1}, "in_plane_intensity_km_per_mol": {"PBEsol": 26}, "bond_Å": {"r²SCAN+rVV10": 1.095, "rev-vdW-DF2": 1.104, "PBEsol": 1.105}, "force_constant_eV_per_Å2": 29.1}, {"assignment": "symmetric C–H stretch of CH₃ on O", "at": "C129 C134", "modes": 2, "harmonic_per_cm": {"r²SCAN+rVV10": 3010, "rev-vdW-DF2": 2932, "PBEsol": 2939}, "range_per_cm": [3004, 3016], "by_field_per_cm": {"normal": 3007, "in_plane": 3014}, "with_anharmonicity_per_cm": 2881, "harmonic_with_D_per_cm": 2156, "normal_intensity_km_per_mol": {"r²SCAN+rVV10": 48, "rev-vdW-DF2": 41, "PBEsol": 59}, "in_plane_intensity_km_per_mol": {"PBEsol": 69}, "bond_Å": {"r²SCAN+rVV10": 1.093, "rev-vdW-DF2": 1.102, "PBEsol": 1.104}, "force_constant_eV_per_Å2": 29.8}, {"assignment": "symmetric C–H stretch of CH₃ on C", "at": "C114", "modes": 1, "harmonic_per_cm": {"r²SCAN+rVV10": 3009, "rev-vdW-DF2": 2929, "PBEsol": 2938}, "with_anharmonicity_per_cm": 2881, "harmonic_with_D_per_cm": 2164, "normal_intensity_km_per_mol": {"r²SCAN+rVV10": 0.0, "rev-vdW-DF2": 1.3, "PBEsol": 0.1}, "in_plane_intensity_km_per_mol": {"PBEsol": 10}, "bond_Å": {"r²SCAN+rVV10": 1.095, "rev-vdW-DF2": 1.103, "PBEsol": 1.105}, "force_constant_eV_per_Å2": 29.4}, {"assignment": "symmetric C–H stretch of CH₂ on C and Si", "at": "C116", "modes": 1, "harmonic_per_cm": {"r²SCAN+rVV10": 2998, "rev-vdW-DF2": 2916, "PBEsol": 2933}, "with_anharmonicity_per_cm": 2868, "harmonic_with_D_per_cm": 2180, "normal_intensity_km_per_mol": {"r²SCAN+rVV10": 4.1, "rev-vdW-DF2": 3.8, "PBEsol": 0.3}, "in_plane_intensity_km_per_mol": {"PBEsol": 4.5}, "bond_Å": {"r²SCAN+rVV10": 1.098, "rev-vdW-DF2": 1.107, "PBEsol": 1.108}, "force_constant_eV_per_Å2": 28.8}, {"assignment": "antisymmetric deformation of CH₃ on O", "at": "C129", "modes": 2, "harmonic_per_cm": {"r²SCAN+rVV10": 1491, "rev-vdW-DF2": 1448, "PBEsol": 1428}, "range_per_cm": [1485, 1496], "harmonic_with_D_per_cm": 1075, "normal_intensity_km_per_mol": {"r²SCAN+rVV10": 2.3, "rev-vdW-DF2": 2.2, "PBEsol": 6.8}}, {"assignment": "scissor of CH₂ on two C", "at": "C115", "share_percent": 38, "mixed_with": "antisymmetric deformation of CH₃ on O (31%); antisymmetric deformation of CH₃ on C (25%)", "modes": 2, "harmonic_per_cm": {"r²SCAN+rVV10": 1486, "rev-vdW-DF2": 1442, "PBEsol": 1419}, "range_per_cm": [1486, 1493], "harmonic_with_D_per_cm": 1082, "normal_intensity_km_per_mol": {"r²SCAN+rVV10": 2.2, "rev-vdW-DF2": 0.8, "PBEsol": 1.2}, "in_plane_intensity_km_per_mol": {"PBEsol": 19}}, {"assignment": "antisymmetric deformation of CH₃ on C", "at": "C114", "share_percent": 45, "mixed_with": "antisymmetric deformation of CH₃ on O (38%)", "modes": 2, "harmonic_per_cm": {"r²SCAN+rVV10": 1481, "rev-vdW-DF2": 1437, "PBEsol": 1414}, "range_per_cm": [1470, 1489], "by_field_per_cm": {"normal": 1487, "in_plane": 1477}, "harmonic_with_D_per_cm": 1065, "normal_intensity_km_per_mol": {"r²SCAN+rVV10": 12, "rev-vdW-DF2": 11, "PBEsol": 11}, "in_plane_intensity_km_per_mol": {"PBEsol": 16}}, {"assignment": "umbrella of CH₃ on O", "at": "C129 C134", "share_percent": 60, "mixed_with": "antisymmetric deformation of CH₃ on O (21%)", "modes": 3, "harmonic_per_cm": {"r²SCAN+rVV10": 1475, "rev-vdW-DF2": 1432, "PBEsol": 1412}, "range_per_cm": [1471, 1482], "harmonic_with_D_per_cm": 1087, "normal_intensity_km_per_mol": {"r²SCAN+rVV10": 0.8, "rev-vdW-DF2": 2.9, "PBEsol": 2.2}, "in_plane_intensity_km_per_mol": {"PBEsol": 4.7}}, {"assignment": "scissor of CH₂ on C and Si", "at": "C116", "modes": 1, "harmonic_per_cm": {"r²SCAN+rVV10": 1432, "rev-vdW-DF2": 1391, "PBEsol": 1365}, "harmonic_with_D_per_cm": 1049, "normal_intensity_km_per_mol": {"r²SCAN+rVV10": 5.4, "rev-vdW-DF2": 4.4, "PBEsol": 5.4}, "in_plane_intensity_km_per_mol": {"PBEsol": 0.2}}, {"assignment": "umbrella of CH₃ on C", "at": "C114", "modes": 1, "harmonic_per_cm": {"r²SCAN+rVV10": 1395, "rev-vdW-DF2": 1361, "PBEsol": 1339}, "normal_intensity_km_per_mol": {"r²SCAN+rVV10": 1.0, "rev-vdW-DF2": 0.9, "PBEsol": 1.4}, "in_plane_intensity_km_per_mol": {"PBEsol": 10}}, {"assignment": "wag of CH₂ on two C", "at": "C115", "share_percent": 68, "modes": 1, "harmonic_per_cm": {"r²SCAN+rVV10": 1359, "rev-vdW-DF2": 1323, "PBEsol": 1306}, "normal_intensity_km_per_mol": {"r²SCAN+rVV10": 0.8, "rev-vdW-DF2": 0.6, "PBEsol": 0.2}, "in_plane_intensity_km_per_mol": {"PBEsol": 3.7}}, {"assignment": "twist of CH₂ on two C", "at": "C115", "share_percent": 60, "mixed_with": "wag of CH₂ on C and Si (23%)", "modes": 1, "harmonic_per_cm": {"r²SCAN+rVV10": 1321, "rev-vdW-DF2": 1281, "PBEsol": 1267}, "normal_intensity_km_per_mol": {"r²SCAN+rVV10": 1.1, "rev-vdW-DF2": 1.0, "PBEsol": 1.6}, "in_plane_intensity_km_per_mol": {"PBEsol": 2.9}}, {"assignment": "wag of CH₂ on C and Si", "at": "C116", "share_percent": 49, "mixed_with": "rock of CH₃ on C (25%)", "modes": 1, "harmonic_per_cm": {"r²SCAN+rVV10": 1238, "rev-vdW-DF2": 1205, "PBEsol": 1191}, "normal_intensity_km_per_mol": {"r²SCAN+rVV10": 1.9, "rev-vdW-DF2": 1.2, "PBEsol": 3.7}, "in_plane_intensity_km_per_mol": {"PBEsol": 29}}, {"assignment": "twist of CH₂ on C and Si", "at": "C116", "share_percent": 41, "mixed_with": "rock of CH₃ on C (32%)", "modes": 1, "harmonic_per_cm": {"r²SCAN+rVV10": 1212, "rev-vdW-DF2": 1178, "PBEsol": 1167}, "normal_intensity_km_per_mol": {"r²SCAN+rVV10": 0.1, "rev-vdW-DF2": 0.0, "PBEsol": 0.0}, "in_plane_intensity_km_per_mol": {"PBEsol": 7.1}}, {"assignment": "rock of CH₃ on O", "at": "C129 C134", "modes": 4, "harmonic_per_cm": {"r²SCAN+rVV10": 1204, "rev-vdW-DF2": 1166, "PBEsol": 1158}, "range_per_cm": [1173, 1209], "harmonic_with_D_per_cm": 932, "normal_intensity_km_per_mol": {"r²SCAN+rVV10": 4.1, "rev-vdW-DF2": 3.0, "PBEsol": 49}, "in_plane_intensity_km_per_mol": {"PBEsol": 110}}, {"assignment": "antisymmetric Si–O stretch of O on two Si", "at": "O98", "modes": 1, "harmonic_per_cm": {"r²SCAN+rVV10": 1149, "rev-vdW-DF2": 1107, "PBEsol": 1120}, "harmonic_with_D_per_cm": 1156, "bond_Å": {"r²SCAN+rVV10": 1.615, "rev-vdW-DF2": 1.629, "PBEsol": 1.625}, "force_constant_eV_per_Å2": 26.3}, {"assignment": "O–C stretch of CH₃ on O", "at": "C129 C134", "share_percent": 68, "modes": 2, "harmonic_per_cm": {"r²SCAN+rVV10": 1090, "rev-vdW-DF2": 1058, "PBEsol": 1080}, "range_per_cm": [1086, 1097], "harmonic_with_D_per_cm": 1099, "bond_Å": {"r²SCAN+rVV10": 1.433, "rev-vdW-DF2": 1.44, "PBEsol": 1.431}, "force_constant_eV_per_Å2": 20.0}, {"assignment": "C–C stretch of CH₃ on C", "at": "C114", "share_percent": 39, "mixed_with": "C–C stretch of CH₂ on C and Si (39%)", "modes": 1, "harmonic_per_cm": {"r²SCAN+rVV10": 1075, "rev-vdW-DF2": 1052, "PBEsol": 1071}, "normal_intensity_km_per_mol": {"r²SCAN+rVV10": 0.8, "rev-vdW-DF2": 0.5, "PBEsol": 5.0}, "bond_Å": {"r²SCAN+rVV10": 1.522, "rev-vdW-DF2": 1.527, "PBEsol": 1.519}, "force_constant_eV_per_Å2": 18.7}, {"assignment": "bend of OH on Si", "at": "O106", "modes": 1, "harmonic_per_cm": {"r²SCAN+rVV10": 1051, "rev-vdW-DF2": 1045, "PBEsol": 1067}, "harmonic_with_D_per_cm": 796}, {"assignment": "rock of CH₃ on C", "at": "C114", "share_percent": 44, "mixed_with": "wag of CH₂ on C and Si (27%)", "modes": 1, "harmonic_per_cm": {"r²SCAN+rVV10": 1039, "rev-vdW-DF2": 1013, "PBEsol": 998}, "normal_intensity_km_per_mol": {"r²SCAN+rVV10": 1.1, "rev-vdW-DF2": 0.5, "PBEsol": 0.3}}, {"assignment": "twist of CH₂ on C and Si", "at": "C116", "share_percent": 32, "mixed_with": "rock of CH₃ on C (19%)", "modes": 1, "harmonic_per_cm": {"r²SCAN+rVV10": 1012, "rev-vdW-DF2": 988, "PBEsol": 978}, "normal_intensity_km_per_mol": {"r²SCAN+rVV10": 0.7, "rev-vdW-DF2": 4.7, "PBEsol": 2.0}}, {"assignment": "bend of OH on Si", "at": "O100", "share_percent": 77, "modes": 1, "harmonic_per_cm": {"r²SCAN+rVV10": 1003, "rev-vdW-DF2": 1002, "PBEsol": 1025}, "harmonic_with_D_per_cm": 774}, {"assignment": "Si–O stretch of OH on Si", "at": "O97 O105 O106 O107", "share_percent": 54, "mixed_with": "bend of OH on Si (22%); motion of the slab's own bonds (19%)", "modes": 4, "harmonic_per_cm": {"r²SCAN+rVV10": 967, "rev-vdW-DF2": 943, "PBEsol": 956}, "range_per_cm": [957, 1009], "by_field_per_cm": {"normal": 963, "in_plane": 970}, "bond_Å": {"r²SCAN+rVV10": 1.619, "rev-vdW-DF2": 1.632, "PBEsol": 1.627}, "force_constant_eV_per_Å2": 27.8}, {"assignment": "bend of OH on Si", "at": "O105", "share_percent": 45, "mixed_with": "Si–O stretch of OH on Si (34%)", "modes": 1, "harmonic_per_cm": {"r²SCAN+rVV10": 933, "rev-vdW-DF2": 910, "PBEsol": 926}}, {"assignment": "Si–O stretch of OH on Si", "at": "O100 O107", "share_percent": 70, "mixed_with": "motion of the slab's own bonds (16%)", "modes": 2, "harmonic_per_cm": {"r²SCAN+rVV10": 907, "rev-vdW-DF2": 880, "PBEsol": 893}, "range_per_cm": [904, 910], "harmonic_with_D_per_cm": 915, "bond_Å": {"r²SCAN+rVV10": 1.63, "rev-vdW-DF2": 1.644, "PBEsol": 1.64}, "force_constant_eV_per_Å2": 26.1}, {"assignment": "bend of OH on Si", "at": "O97", "share_percent": 30, "mixed_with": "Si–O stretch of OH on Si (29%)", "modes": 1, "harmonic_per_cm": {"r²SCAN+rVV10": 891, "rev-vdW-DF2": 874, "PBEsol": 886}}, {"assignment": "C–C stretch of CH₂ on C and Si", "at": "C116", "share_percent": 27, "mixed_with": "C–C stretch of CH₃ on C (22%)", "modes": 1, "harmonic_per_cm": {"r²SCAN+rVV10": 891, "rev-vdW-DF2": 870, "PBEsol": 881}, "bond_Å": {"r²SCAN+rVV10": 1.538, "rev-vdW-DF2": 1.542, "PBEsol": 1.533}, "force_constant_eV_per_Å2": 16.3}, {"assignment": "torsion of OH on Si", "at": "O106", "share_percent": 66, "modes": 1, "harmonic_per_cm": {"r²SCAN+rVV10": 841, "rev-vdW-DF2": 846, "PBEsol": 904}, "normal_intensity_km_per_mol": {"r²SCAN+rVV10": 0.0, "rev-vdW-DF2": 0.1, "PBEsol": 11}}, {"assignment": "antisymmetric Si–O stretch of O on C and Si", "at": "O130 O135", "share_percent": 29, "mixed_with": "skeletal bend at Si on C and three O (16%)", "modes": 2, "harmonic_per_cm": {"r²SCAN+rVV10": 816, "rev-vdW-DF2": 790, "PBEsol": 787}, "range_per_cm": [799, 824], "normal_intensity_km_per_mol": {"r²SCAN+rVV10": 2.0, "rev-vdW-DF2": 2.1, "PBEsol": 8.5}, "bond_Å": {"r²SCAN+rVV10": 1.642, "rev-vdW-DF2": 1.657, "PBEsol": 1.656}, "force_constant_eV_per_Å2": 23.5}, {"assignment": "symmetric Si–O stretch of O on C and Si", "at": "O130 O135", "share_percent": 41, "mixed_with": "skeletal bend at Si on C and three O (16%)", "modes": 1, "harmonic_per_cm": {"r²SCAN+rVV10": 778, "rev-vdW-DF2": 750, "PBEsol": 761}, "bond_Å": {"r²SCAN+rVV10": 1.644, "rev-vdW-DF2": 1.659, "PBEsol": 1.658}, "force_constant_eV_per_Å2": 23.3}, {"assignment": "symmetric Si–O stretch of O on two Si", "at": "O98", "share_percent": 33, "mixed_with": "Si–C stretch of CH₂ on C and Si (18%); skeletal bend at Si on C and three O (17%)", "coupling_percent": 7, "modes": 1, "harmonic_per_cm": {"r²SCAN+rVV10": 759, "rev-vdW-DF2": 735, "PBEsol": 737}, "bond_Å": {"r²SCAN+rVV10": 1.615, "rev-vdW-DF2": 1.629, "PBEsol": 1.625}, "force_constant_eV_per_Å2": 26.3}, {"assignment": "rock of CH₂ on C and Si", "at": "C116", "share_percent": 45, "mixed_with": "antisymmetric Si–O stretch of O on C and Si (15%)", "coupling_percent": 7, "modes": 1, "harmonic_per_cm": {"r²SCAN+rVV10": 711, "rev-vdW-DF2": 692, "PBEsol": 685}}], "strongest_left_out_for_their_coupling": ["torsion of OH on Si", "skeletal bend at Si on C and three O", "Si–C stretch of CH₂ on C and Si"]}, "difference_spectrum": {"about": "r²SCAN+rVV10's harmonic spectrum of the moving groups alone, after the step less before, for a field along the normal, with Gaussian lines 20 cm⁻¹ wide at half height. These are its largest peaks above 1120 cm⁻¹ that come from the bands given, each as the km/mol of one line of the same height. A band that only shifts makes a loss beside a gain, though one of the two can be too low or too weak to be listed. Gases aren't included. Nor are any groups that were held, whose intensities can change by as much or more, as an adsorbate screens or turns them.", "peaks": [{"per_cm": 3773, "mostly": "O–H stretch of weakly hydrogen-bonded OH on Si"}, {"per_cm": 3734, "mostly": "O–H stretch of weakly hydrogen-bonded OH on Si"}, {"per_cm": 3696, "mostly": "O–H stretch of weakly hydrogen-bonded OH on Si"}, {"per_cm": 3632, "mostly": "O–H stretch of hydrogen-bonded OH on Si"}, {"per_cm": 3547, "mostly": "O–H stretch of hydrogen-bonded OH on Si"}, {"per_cm": 3328, "mostly": "O–H stretch of hydrogen-bonded OH on Si"}, {"per_cm": 3085, "gain": 26, "mostly": "antisymmetric C–H stretch of CH₃ on C"}, {"per_cm": 3005, "gain": 46, "mostly": "symmetric C–H stretch of CH₃ on O"}, {"per_cm": 1489, "gain": 15, "mostly": "antisymmetric deformation of CH₃ on C"}, {"per_cm": 1432, "gain": 5.3, "mostly": "scissor of CH₂ on C and Si"}, {"per_cm": 1209, "gain": 2.7, "mostly": "rock of CH₃ on O"}, {"per_cm": 1149, "mostly": "antisymmetric Si–O stretch of O on two Si"}], "held_groups": "By PBEsol's forces in fields of ±0.1 V/Å, and with each bond as a local mode, the held bonds' stretches' summed normal intensity goes from 12 to 11 km/mol for 2 O–H."}, "run_times": ["r²SCAN+rVV10 relaxation in VASP, after a rough warm-up in PBEsol, 2 runs (112 to 132 atoms): 509 to 2,289 s each on 32 vCPUs (AMD EPYC).", "r²SCAN+rVV10 force constants and dipole derivatives by finite differences in VASP, after a rough warm-up in PBEsol, 18 runs (112 to 132 atoms): 931 to 7,299 s each on 32 vCPUs (AMD EPYC, Intel Xeon).", "rev-vdW-DF2 relaxation in VASP, after a rough warm-up in PBEsol, 2 runs (112 to 132 atoms): 1,349 to 2,856 s each on 16 vCPUs (AMD EPYC).", "rev-vdW-DF2 force constants and dipole derivatives by finite differences in VASP, after a rough warm-up in PBEsol, 13 runs (112 to 132 atoms): 891 to 6,618 s each on 16 vCPUs (AMD EPYC).", "PBEsol relaxation in VASP, after a rough warm-up in PBEsol, 2 runs (112 to 132 atoms): 649 to 1,765 s each on 16 vCPUs (AMD EPYC).", "PBEsol force constants and dipole derivatives by finite differences in VASP, after a rough warm-up in PBEsol, 13 runs (112 to 132 atoms): 567 to 3,375 s each on 16 vCPUs (AMD EPYC, Intel Xeon).", "PBEsol Born charges by perturbation theory in VASP, after a rough warm-up in PBEsol, 2 runs (112 to 132 atoms): 2,656 to 4,781 s each on 16 vCPUs (AMD EPYC, Intel Xeon).", "PBEsol forces in two fields along the normal in VASP, after a rough warm-up in PBEsol, 2 runs (112 to 132 atoms): 276 to 506 s each on 16 vCPUs (AMD EPYC)."]}